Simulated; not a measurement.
{"material": "amorphous Sb₅₅Te₃₅Se₁₀", "family": "selector and phase-change alloys", "design": {"base": "Sb", "second": "Te", "second_percent": 35, "third": "Se", "third_percent": 10, "fourth": null, "fourth_percent": 0}, "nominal_atomic_percent": {"Sb": 55.0, "Se": 10.0, "Te": 35.0}, "method": "One cell of this glass, which learned potentials quenched from the melt and DFT then relaxed. One cell's values scatter about the glass's. The melts were cooled under a load, which was chosen to bring six trial glasses near their measured densities. So fast a quench leaves more disorder than a real glass has, and the composition may really crystallise or unmix. The cells were relaxed in r²SCAN+rVV10 at one k-point, without spin, first by VASP and then more tightly by our DFT code, which moved this cell's atoms by up to 0.09 Å. The density, the neighbours, the spectrum and HSE06's levels are our DFT code's, of the cells as it left them. The moduli, the formation energy and any dielectric constant are VASP's, of the cells as VASP had left them. A cell counts as relaxed if no force is over 0.15 eV/Å. A learned potential proposes how the ions follow a strain or a field, and directions in which it slides are pinned. That can leave one cell's modulus a fifth too high. The moduli are Voigt's averages, an upper bound. Neighbours are counted within 0.4 Å of the sum of their covalent radii but not across four-membered rings, and their means are over the atoms. The mean bond length averages each kind of bond's median. The formation energy is from the elements' crystals and molecules, whose runs had their own cutoff and k-meshes, with no correction. The electrons' responses are plain r²SCAN's. The spectrum is our DFT code's, of independent electrons on a 2×2×2 mesh, with the empty bands raised by HSE06's shift. Tauc's line is fitted where α is 100,000 to 400,000 per cm. The index is at 1550 nm, from that spectrum alone. The index leaves out the defects' absorption, below the Tauc gap or under 0.25 eV in r²SCAN. A nearly gapless cell's index can be a fifth from the others'. In plain r²SCAN this cell's gap is 0.47 eV at Γ, but 0.18 eV on the spectrum's mesh, so a gap at Γ overstates its band gap.", "check_against_measurements": {"summary": "Against measurements on chalcogenide films and glasses, this method's mean error, and its root-mean-square error in a change, were: density 3% low and 4% (32 cases, and 1 with no value); Young's modulus 14% low and 20% (32 cases); index 7% high and 11% (18 cases); dielectric constant κ 4% high and 24% (8 cases, and 2 with no value); Tauc gap 22% low and 29% (27 cases). Over amorphous materials of all sorts, they were 1% high and 2% for 50 bond lengths, and 1% high and 13% for 53 coordination numbers. Between like materials the Tauc gap did no better than predicting no change. There were too few cases to judge dielectric constant κ. No formation energy or thermal conductivity was compared. The check didn't have our DFT code's relaxation, spectra and levels, so the errors with those are untested.", "properties": {"density": {"bar": "met", "least_change_taken_as_resolved": "10%"}, "Young's modulus": {"bar": "missed, with an error in a change of 20%, against a bar of 13% and 44% for predicting no change", "least_change_taken_as_resolved": "22%"}, "refractive index": {"bar": "missed, with an error in a change of 11%, against a bar of 3.5% and 22% for predicting no change", "least_change_taken_as_resolved": "13%"}, "mean bond length": {"bar": "missed, with an error in a change of 2.7% among films, against a bar of 2% and 22% for predicting no change", "least_change_taken_as_resolved": "4%"}, "mean coordination number": {"bar": "missed, with an error in a change of 13% (15% among films), against a bar of 10% and 69% for predicting no change", "least_change_taken_as_resolved": "17%"}}, "failed": {"Tauc gap, between like materials": "an error in a change of 29%, against a bar of 9% and 24% for predicting no change"}}, "atoms_in_the_cell": {"Sb": 56, "Se": 10, "Te": 36}, "density_g_per_cm3": 5.9, "youngs_modulus_gpa": null, "mean_coordination": 2.765, "mean_bond_length_angstrom": 2.867, "formation_energy_ev_per_atom": 0.007, "refractive_index": 5.346, "tauc_gap_ev": 0.539, "bulk_modulus_gpa": null, "shear_modulus_gpa": null, "hse06_gap_between_levels_at_gamma_ev": 0.623, "failures": ["It gave no response to a field. The electrons didn't reach self-consistency."], "structure_from_the_learned_potential": {"cubic_cell_side_angstrom": 14.887, "positions_angstrom": {"Sb": [[12.92, 0.621, 0.976], [1.962, 3.721, 13.287], [3.5, 10.829, 12.299], [6.104, 9.33, 3.325], [7.093, 1.025, 1.706], [11.174, 11.432, 8.519], [3.504, 2.15, 11.429], [4.215, 11.016, 4.736], [3.985, 0.326, 13.713], [14.819, 11.871, 2.481], [14.294, 0.53, 6.636], [3.567, 6.036, 2.661], [5.219, 1.955, 6.326], [8.679, 8.413, 9.226], [1.266, 14.029, 13.796], [12.397, 11.431, 0.935], [11.187, 7.94, 5.874], [1.249, 4.346, 2.275], [1.983, 8.029, 14.463], [11.12, 9.743, 10.946], [6.757, 12.159, 0.531], [9.448, 13.69, 10.563], [11.332, 13.822, 2.701], [1.682, 9.586, 4.829], [9.785, 0.728, 4.483], [11.099, 5.91, 1.105], [9.842, 11.754, 12.653], [10.846, 7.405, 13.438], [1.948, 1.59, 7.58], [12.75, 3.771, 14.018], [9.193, 7.56, 2.531], [5.357, 4.345, 11.571], [5.184, 9.229, 6.898], [7.094, 5.168, 7.983], [7.921, 4.245, 4.05], [10.009, 4.156, 10.91], [3.969, 12.99, 7.419], [13.339, 3.069, 7.659], [13.228, 7.617, 2.037], [8.621, 4.073, 14.814], [8.087, 11.477, 3.011], [1.618, 10.173, 8.907], [1.133, 5.08, 10.365], [12.931, 3.405, 3.267], [7.883, 0.501, 12.395], [6.66, 7.921, 14.093], [0.67, 14.604, 1.727], [2.703, 7.787, 6.962], [4.672, 10.754, 9.256], [7.159, 10.777, 12.35], [1.246, 12.15, 10.985], [14.206, 8.643, 9.823], [3.862, 5.498, 5.513], [8.02, 13.002, 6.927], [11.936, 0.164, 10.982], [0.393, 1.863, 4.229]], "Se": [[1.915, 8.034, 2.574], [10.349, 14.083, 6.548], [6.467, 2.529, 14.472], [8.676, 6.18, 12.436], [0.228, 2.62, 9.596], [13.362, 10.842, 12.001], [9.407, 2.636, 2.036], [11.317, 2.823, 5.221], [7.351, 10.944, 9.708], [6.338, 7.354, 9.43]], "Te": [[10.98, 1.98, 8.973], [13.566, 9.309, 14.15], [7.439, 2.79, 10.244], [6.929, 6.015, 1.442], [5.422, 3.002, 3.492], [9.869, 5.785, 8.246], [14.606, 6.349, 8.217], [3.795, 5.151, 9.237], [12.691, 5.62, 11.845], [1.695, 8.061, 11.503], [13.86, 5.947, 4.31], [13.198, 12.889, 4.564], [13.344, 13.15, 9.278], [6.806, 13.615, 4.427], [9.042, 9.4, 0.321], [12.855, 13.455, 13.845], [8.884, 14.112, 0.05], [14.59, 1.938, 12.949], [6.682, 6.563, 5.466], [5.382, 13.184, 12.137], [2.642, 14.237, 9.65], [1.144, 11.922, 6.744], [11.431, 9.523, 3.503], [10.345, 2.114, 13.122], [3.209, 0.227, 5.148], [2.179, 11.553, 14.764], [2.855, 2.504, 0.826], [8.087, 2.6, 6.414], [0.072, 5.845, 0.099], [4.79, 13.898, 1.584], [13.043, 9.695, 7.103], [8.881, 9.479, 6.555], [1.2, 3.983, 6.019], [6.248, 14.794, 8.301], [4.897, 9.599, 0.776], [4.033, 6.147, 13.89]]}}, "structure_relaxed_by_dft": {"cubic_cell_side_angstrom": 15.087, "positions_angstrom": {"Sb": [[13.259, 0.61, 1.083], [1.999, 3.826, 13.614], [3.68, 11.21, 12.48], [6.076, 9.493, 3.215], [7.263, 1.089, 1.766], [11.34, 11.484, 8.615], [3.469, 2.262, 11.733], [4.118, 11.15, 4.595], [4.042, 0.479, 13.955], [15.025, 11.982, 2.386], [14.342, 0.676, 6.728], [3.575, 6.194, 2.755], [5.335, 1.997, 6.42], [8.848, 8.549, 9.191], [1.376, 14.253, 14.027], [12.576, 11.624, 0.833], [11.222, 8.086, 5.859], [1.283, 4.453, 2.376], [1.873, 8.084, 14.558], [11.368, 9.905, 11.07], [6.717, 12.446, 0.534], [9.559, 13.836, 10.806], [11.724, 14.042, 2.905], [1.628, 9.67, 4.816], [10.023, 0.707, 4.511], [11.205, 5.988, 1.118], [10.006, 11.783, 12.765], [11.013, 7.33, 13.554], [1.844, 1.638, 7.638], [12.996, 3.753, 14.238], [9.192, 7.584, 2.495], [5.408, 4.381, 11.769], [5.233, 9.468, 6.77], [7.216, 5.242, 8.1], [8.021, 4.301, 4.15], [10.056, 4.079, 11.012], [4.099, 13.114, 7.516], [13.438, 3.203, 7.813], [13.253, 7.767, 2.123], [8.755, 4.162, 0.007], [8.06, 11.662, 3.024], [1.732, 10.414, 9.027], [1.273, 5.109, 10.518], [12.899, 3.506, 3.344], [8.089, 0.451, 12.718], [6.955, 8.172, 14.068], [0.801, 14.714, 1.755], [2.779, 7.963, 6.953], [4.812, 10.795, 9.266], [7.356, 10.807, 12.359], [1.436, 12.443, 11.075], [14.633, 8.799, 10.105], [3.806, 5.567, 5.614], [8.219, 13.128, 6.95], [12.06, 0.147, 11.124], [0.185, 2.022, 4.301]], "Se": [[1.82, 8.069, 2.616], [10.543, 14.199, 6.534], [6.601, 2.57, 14.763], [8.839, 6.073, 12.69], [0.096, 2.794, 9.768], [13.59, 11.152, 12.013], [9.534, 2.716, 2.154], [11.387, 2.871, 5.352], [7.538, 11.004, 9.743], [6.538, 7.445, 9.482]], "Te": [[11.103, 1.921, 9.082], [13.777, 9.596, 14.196], [7.46, 2.791, 10.449], [7.027, 6.015, 1.382], [5.552, 2.984, 3.599], [9.994, 5.852, 8.249], [15.022, 6.507, 8.461], [3.962, 5.241, 9.422], [12.831, 5.563, 12.072], [1.913, 8.149, 11.646], [13.721, 6.053, 4.387], [13.663, 13.002, 4.634], [13.437, 13.197, 9.497], [6.81, 13.704, 4.562], [9.1, 9.48, 0.326], [13.004, 13.77, 14.089], [8.981, 14.228, 0.163], [14.782, 1.931, 13.186], [6.597, 6.545, 5.556], [5.479, 13.542, 12.574], [2.859, 14.461, 9.705], [1.267, 12.088, 6.816], [11.463, 9.659, 3.466], [10.476, 2.098, 13.25], [3.163, 0.309, 5.357], [2.382, 11.797, 14.918], [2.779, 2.527, 0.979], [8.191, 2.593, 6.478], [15.058, 5.854, 0.211], [4.9, 14.209, 1.787], [13.126, 9.667, 7.273], [8.897, 9.557, 6.5], [1.042, 4.07, 6.106], [6.452, 14.941, 8.282], [4.953, 9.522, 0.623], [3.905, 6.17, 14.129]]}}, "structure_as_vasp_had_left_it": {"cubic_cell_side_angstrom": 15.085, "positions_angstrom": {"Sb": [[13.233, 0.613, 1.069], [2.001, 3.81, 13.59], [3.669, 11.17, 12.485], [6.127, 9.497, 3.252], [7.265, 1.106, 1.732], [11.329, 11.485, 8.605], [3.49, 2.244, 11.716], [4.141, 11.148, 4.613], [4.043, 0.453, 13.951], [15.011, 11.981, 2.4], [14.35, 0.666, 6.724], [3.591, 6.199, 2.76], [5.331, 2.005, 6.418], [8.838, 8.591, 9.191], [1.358, 14.239, 14.017], [12.553, 11.618, 0.846], [11.206, 8.065, 5.855], [1.306, 4.436, 2.369], [1.86, 8.099, 14.548], [11.345, 9.893, 11.063], [6.724, 12.43, 0.532], [9.562, 13.842, 10.784], [11.693, 14.026, 2.886], [1.63, 9.674, 4.803], [10.0, 0.712, 4.518], [11.209, 5.977, 1.123], [10.0, 11.797, 12.761], [11.005, 7.35, 13.564], [1.851, 1.645, 7.658], [12.993, 3.76, 14.234], [9.206, 7.6, 2.51], [5.421, 4.384, 11.782], [5.229, 9.446, 6.798], [7.225, 5.261, 8.113], [8.032, 4.307, 4.154], [10.07, 4.084, 11.003], [4.086, 13.115, 7.508], [13.442, 3.206, 7.794], [13.274, 7.756, 2.113], [8.769, 4.185, 15.065], [8.099, 11.685, 3.023], [1.72, 10.407, 9.014], [1.27, 5.109, 10.524], [12.913, 3.496, 3.333], [8.079, 0.466, 12.696], [6.903, 8.123, 14.12], [0.782, 14.725, 1.757], [2.754, 7.955, 6.96], [4.787, 10.8, 9.283], [7.36, 10.79, 12.337], [1.422, 12.429, 11.086], [14.601, 8.797, 10.095], [3.809, 5.553, 5.627], [8.217, 13.127, 6.949], [12.073, 0.144, 11.123], [0.214, 2.013, 4.293]], "Se": [[1.806, 8.056, 2.625], [10.541, 14.211, 6.556], [6.606, 2.59, 14.722], [8.821, 6.056, 12.721], [0.097, 2.787, 9.761], [13.586, 11.133, 12.012], [9.519, 2.708, 2.166], [11.4, 2.864, 5.344], [7.524, 11.037, 9.725], [6.534, 7.459, 9.503]], "Te": [[11.107, 1.931, 9.08], [13.768, 9.574, 14.198], [7.464, 2.785, 10.441], [7.022, 6.022, 1.378], [5.556, 2.994, 3.59], [10.014, 5.89, 8.257], [15.014, 6.501, 8.45], [3.975, 5.258, 9.432], [12.825, 5.572, 12.062], [1.89, 8.132, 11.636], [13.722, 6.043, 4.394], [13.62, 12.993, 4.643], [13.443, 13.191, 9.492], [6.824, 13.73, 4.547], [9.098, 9.473, 0.313], [13.002, 13.754, 14.075], [8.987, 14.233, 0.154], [14.793, 1.933, 13.173], [6.603, 6.557, 5.564], [5.494, 13.487, 12.573], [2.853, 14.454, 9.718], [1.26, 12.099, 6.808], [11.464, 9.65, 3.448], [10.478, 2.105, 13.245], [3.161, 0.306, 5.357], [2.36, 11.779, 14.927], [2.808, 2.511, 0.967], [8.198, 2.612, 6.488], [15.072, 5.845, 0.202], [4.894, 14.184, 1.787], [13.12, 9.652, 7.263], [8.894, 9.581, 6.481], [1.051, 4.074, 6.112], [6.443, 14.948, 8.28], [4.952, 9.534, 0.68], [3.911, 6.186, 14.116]]}}, "notes_on_the_results": {"why_null": "Values of youngs_modulus_gpa, bulk_modulus_gpa and shear_modulus_gpa that aren't known to be sound are left out."}, "run_times": ["melt and quench on a learned NEP in LAMMPS, and an anneal on PET-MAD-S 1.6, 6 runs (98 to 102 atoms): 663 to 959 s each on 4 vCPUs (Intel Xeon).", "r²SCAN+rVV10 relaxation in our DFT code, 5 runs (98 to 102 atoms): 95 to 278 s each on 8 vCPUs (AMD EPYC, Intel Xeon).", "r²SCAN optical spectrum and HSE06 levels in our DFT code, 5 runs (98 to 102 atoms): 134 to 186 s each on 16 vCPUs (AMD EPYC)."]}